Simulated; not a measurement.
{"formula": "LaIn2", "space_group": "Imma", "property": "phonon-limited electrical resistivity", "method": {"name": "An attempt at harmonic phonons and their coupling to each spin's electrons by linear response in PBEsol, without spin–orbit coupling", "program": "dft", "known_error": "It leaves out magnons and disorder of the spins, and in our tests it gave 0.24 to 0.79 times the measured resistivities of seven magnets that are ordered at 300 K, and Fe's current a polarisation of 21%, against 77% measured in a film (arXiv:2412.20531)."}, "notes": ["It's in PBEsol since we don't run r²SCAN's linear response on magnets."], "caution": "The crystal's structure or ground state is in some doubt; see the notes after the results.", "structure": {"cell": {"a": 4.778, "b": 7.75, "c": 9.219}, "sites": [["La", "4e", 0, 0.25, 0.0597], ["In", "8h", 0, 0.0536, 0.6597]], "relaxed_in": "r²SCAN", "starting_structure": "a calculated one from the Materials Project"}, "values": {"resistivity_300K_microohm_cm": null}, "ground_state": {"method": "r²SCAN", "program": "dft", "energy_above_hull_meV_per_atom": 0, "magnetic_order": "ferromagnetic"}, "notes_on_the_results": {"notes": ["No value is given. PBEsol loses its moments, so the response would be of another state than the ground state's. Either state may be the real one.", "The remaining notes are on the crystal's structure and ground state.", "Learned potentials relaxed some other structures of this formula and put them higher, and DFT didn't calculate them, so one may still be lower.", "DFT often gives a metal weak moments that the real one lacks, so this one's may not be real."]}, "run_times": {"this_property": ["PBEsol single point, 3 runs (6 atoms): from 7 s (72 k-points, spin-polarised) to 23 s (576 k-points, spin-polarised) on 4 vCPUs (AMD EPYC), summing to 44 s.", "PBEsol relaxation (6 atoms, 256 k-points, 5 steps): 14 s on 4 vCPUs (AMD EPYC).", "Together these used 3.9 vCPU-minutes."]}}